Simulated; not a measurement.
{"formula": "RbTaBr6", "space_group": "F-43m", "property": "relaxed structure and formation energy", "method": {"name": "r²SCAN+rVV10", "program": "dft"}, "notes": ["A learned potential took the relaxation's first steps, and DFT finished it. No distortion of lower symmetry was looked for, except any that an order of spins or orbitals brings, so the crystal may be unstable against one.", "The values with spin–orbit coupling rest on a further run, with no atom moved. All the others leave it out.", "The hull is built from a list of measured and predicted phases of these elements, in the same method. Most of those were relaxed by a learned potential and then loosely by DFT, which in a few left the potential's cell as it was.", "In our tests the cohesive energies of 22 transition metals missed by 0.4 eV per atom on average, and a compound carries its elements' errors in proportion.", "The formation energy is relative to bcc Rb, bcc Ta and solid Br₂.", "The gap of a halide in r²SCAN+rVV10 is typically 25 to 35% too narrow, by our tests.", "With spin–orbit coupling a gap in r²SCAN+rVV10 is usually too narrow, so it needn't be nearer the real one than the gap without."], "values": {"formation_energy_eV_per_atom": -1.307, "energy_above_hull_meV_per_atom": 27, "cohesive_energy_eV_per_atom": 3.56, "band_gap_eV": 2.06, "gap_is_direct": false, "least_direct_gap_eV": 2.07, "density_g_per_cm3": 4.38, "volume_Å3_per_atom": 35.37, "magnetic_order": "none", "formation_energy_with_spin_orbit_eV_per_atom": -1.304, "band_gap_with_spin_orbit_eV": 1.9, "least_direct_gap_with_spin_orbit_eV": 1.9, "dimensions_of_bonding": 3, "is_polar": false, "nearest_neighbours_Å": {"Ta–Br": 2.52, "Rb–Br": 3.69}, "neighbours": {"Rb": "12 Br at 3.69 Å [RbBr₁₂ cuboctahedron]", "Ta": "6 Br at 2.52 Å [TaBr₆ octahedron]", "Br": "1 Ta at 2.52 Å and 2 Rb at 3.69 Å"}, "lowest_mixture_of_other_formulas": [{"formula": "TaBr5", "space_group": "Pnma", "share_of_atoms": 0.75, "formation_energy_eV_per_atom": -1.05, "structure_is_from": "the Materials Project"}, {"formula": "RbBr", "space_group": "Pm-3m", "share_of_atoms": 0.25, "formation_energy_eV_per_atom": -1.985, "structure_is_from": "the Materials Project"}], "energy_above_that_mixture_meV_per_atom": -23}, "structure": {"cell": {"a": 10.421}, "sites": [["Rb", "4a", 0, 0, 0], ["Ta", "4c", 0.25, 0.25, 0.25], ["Br", "24g", 0.0084, 0.25, 0.25]], "relaxed_in": "r²SCAN+rVV10", "before_relaxation": {"source": "a calculated one, made by putting other elements into a structure from the Materials Project or the Crystallography Open Database and relaxing it with the learned potential PET-OMat", "space_group": "F-43m", "cell": {"a": 10.946}, "sites": [["Rb", "4a", 0, 0, 0], ["Ta", "4c", 0.25, 0.25, 0.25], ["Br", "24g", 0.0183, 0.25, 0.25]]}}, "notes_on_the_results": {"notes": ["The crystal lies 27 meV per atom above another structure of this formula, one from OQMD in space group C2/c. That structure has a formation energy of −1.334 eV per atom and 31.4 Å³ per atom, and is listed with 16 atoms in its primitive cell. On its own mesh of k-points, that structure's gap is 2.2 eV in r²SCAN+rVV10.", "The RbBr in the mixture lies 3 meV per atom below its usual form, which is in space group Fm-3m (COD 9009737).", "No moments survive from a start with parallel spins.", "The band gap is indirect, from Γ to X. The least direct gap lies at X."], "on_the_method": {"known_error": "On compounds with a large volume per atom in our tests, it missed measured formation enthalpies by 0.06 eV per atom and volumes by 1.7% on average. Its competing phases and elements may have used any of our builds. Put on one zero, their energies agreed within 0.13 meV per atom in nine of ten, but about one magnetic run in fifty ended in another state."}}, "run_times": {"relaxation_and_ground_state": ["The learned potential PET-MAD, first guess at the structure, which DFT may not use (8 atoms): 9 s on 4 vCPUs (Intel Xeon).", "r²SCAN+rVV10 single point, 2 runs (8 atoms, 3×3×3 k-mesh): 8 s and 11 s (spin-polarised) on 4 vCPUs (Intel Xeon).", "r²SCAN+rVV10 relaxation, 2 runs (8 atoms): 12 s (3×3×3 k-mesh, 5 steps) and 22 s (5×5×5 k-mesh, 6 steps) on 4 vCPUs (Intel Xeon).", "r²SCAN+rVV10 single point with band energies, 2 runs (8 atoms, 3×3×3 k-mesh): 9 s (bands at 6 k-points) and 13 s (bands at 21 k-points) on 4 vCPUs (Intel Xeon).", "r²SCAN+rVV10+SOC single point with band energies (8 atoms, 3×3×3 k-mesh, bands at 5 k-points): 15 s on 4 vCPUs (Intel Xeon).", "r²SCAN+rVV10+SOC single point with band energies (8 atoms, 3×3×3 k-mesh, with a search for the band edges over many further k-points): 6 s on 16 vCPUs (AMD EPYC).", "Together these used 8.2 vCPU-minutes."]}}